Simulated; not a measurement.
{"formula": "RbLiPbCl6", "space_group": "P312", "property": "relaxed structure and formation energy", "method": {"name": "r²SCAN+rVV10", "program": "dft"}, "notes": ["A learned potential took the relaxation's first steps, and DFT finished it. No distortion of lower symmetry was looked for, except any that an order of spins or orbitals brings, so the crystal may be unstable against one.", "The values with spin–orbit coupling rest on a further run, with no atom moved. All the others leave it out. In our tests on four compounds of Pb, formation energies lay 0.12 eV per atom below measured enthalpies on average without the coupling, and 0.03 below with it.", "The hull is built from a list of measured and predicted phases of these elements, in the same method. Most of those were relaxed by a learned potential and then loosely by DFT, which in a few left the potential's cell as it was.", "Without spin–orbit coupling, which lowers free atoms of Tl, Pb, Bi and Po, the cohesive energy is too high.", "The formation energy is relative to bcc Rb, bcc Li, fcc Pb and Cl₂ molecules.", "Our list of phases has no other structure of this formula, so none was compared.", "The gap of a halide in r²SCAN+rVV10 is typically 25 to 35% too narrow, by our tests."], "values": {"formation_energy_eV_per_atom": -1.505, "energy_above_hull_meV_per_atom": 51, "cohesive_energy_eV_per_atom": 3.0, "band_gap_eV": 2.1, "gap_is_direct": false, "least_direct_gap_eV": 2.12, "density_g_per_cm3": 3.15, "volume_Å3_per_atom": 29.98, "magnetic_order": "none", "formation_energy_with_spin_orbit_eV_per_atom": -1.481, "band_gap_with_spin_orbit_eV": 2.1, "least_direct_gap_with_spin_orbit_eV": 2.11, "dimensions_of_bonding": 3, "is_polar": false, "nearest_neighbours_Å": {"Li–Cl": 2.55, "Pb–Cl": 2.55, "Rb–Cl": 3.24}, "neighbours": {"Rb": "6 Cl at 3.24 Å [RbCl₆ octahedron, angles 81 to 99°]", "Li": "6 Cl at 2.55 Å [LiCl₆ octahedron, angles 84 to 97°]", "Pb": "6 Cl at 2.55 Å [PbCl₆ octahedron, angles 84 to 97°]", "Cl": "1 Pb at 2.55 Å, 1 Li at 2.55 Å and 1 Rb at 3.24 Å"}, "shortest_distances_of_other_pairs_Å": {"Li–Pb": 3.79}, "lowest_mixture_of_other_formulas": [{"formula": "Rb2PbCl6", "space_group": "Fm-3m", "share_of_atoms": 0.5, "formation_energy_eV_per_atom": -1.634, "structure_is_from": "the Materials Project"}, {"formula": "LiCl", "space_group": "Fm-3m", "share_of_atoms": 0.222, "formation_energy_eV_per_atom": -2.126, "structure_is_from": "the Materials Project"}, {"formula": "PbCl2", "space_group": "Pnma", "share_of_atoms": 0.167, "formation_energy_eV_per_atom": -1.464, "structure_is_from": "the Materials Project"}, {"formula": "Cl2", "space_group": "Cmce", "share_of_atoms": 0.111, "formation_energy_eV_per_atom": -0.207, "structure_is_from": "the Materials Project"}], "energy_above_that_mixture_meV_per_atom": 51}, "structure": {"cell": {"a": 6.572, "c": 7.214}, "sites": [["Rb", "1a", 0, 0, 0], ["Li", "1d", "1/3", "2/3", 0.5], ["Pb", "1f", "2/3", "1/3", 0.5], ["Cl", "6l", 0.3691, 0, 0.7028]], "relaxed_in": "r²SCAN+rVV10", "before_relaxation": {"source": "a calculated one from the Alexandria database", "space_group": "P312", "cell": {"a": 6.745, "c": 7.354}, "sites": [["Rb", "1a", 0, 0, 0], ["Li", "1d", "1/3", "2/3", 0.5], ["Pb", "1f", "2/3", "1/3", 0.5], ["Cl", "6l", 0.3758, 0.0023, 0.7019]]}}, "notes_on_the_results": {"notes": ["Through its 6 Cl, Li shares edges with 3 Pb. Through its 6 Cl, Pb shares edges with 3 Li. That count leaves out Rb.", "No moments survive from a start with parallel spins.", "The band gap is indirect, from a point near k = (0.11, 0.11, 0.33) to Γ. The least direct gap lies at Γ. Here k is in the reciprocal axes of the conventional cell."], "on_the_method": {"known_error": "On compounds with a large volume per atom in our tests, it missed measured formation enthalpies by 0.06 eV per atom and volumes by 1.7% on average. Its competing phases and elements may have used any of our builds. Put on one zero, their energies agreed within 0.13 meV per atom in nine of ten, but about one magnetic run in fifty ended in another state."}}, "run_times": {"relaxation_and_ground_state": ["The learned potential PET-MAD, first guess at the structure, which DFT may not use (9 atoms): 9 s on 4 vCPUs (Intel Xeon).", "r²SCAN+rVV10 single point, 3 runs (9 atoms): from 8 s (180 k-points) to 9 s (48 k-points, spin-polarised) on 4 vCPUs, summing to 25 s.", "r²SCAN+rVV10 relaxation (9 atoms, 48 k-points, 6 steps): 12 s on 4 vCPUs (Intel Xeon).", "r²SCAN+rVV10 single point with band energies (9 atoms, 4×4×4 k-mesh, bands at 55 k-points): 9 s on 16 vCPUs (Intel Xeon).", "r²SCAN+rVV10 single point with band energies, 2 runs (9 atoms, 4×4×4 k-mesh): 15 s (bands at 12 k-points) and 19 s (bands at 40 k-points) on 4 vCPUs (Intel Xeon).", "r²SCAN+rVV10+SOC single point with band energies (9 atoms, 3×3×3 k-mesh, bands at 10 k-points): 6 s on 16 vCPUs (Intel Xeon).", "Together these used 9.3 vCPU-minutes."]}}